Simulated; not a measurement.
{"formula": "Ti2Pd3", "space_group": "Cmcm", "property": "surface energy and work function", "of": {"face": "(1 1 0)", "termination": "Pd, with Ti at 0.61 Å beneath it as cut"}, "method": {"name": "r²SCAN on a slab", "program": "dft", "known_error": "In our r²SCAN tests, work functions were 0.2 eV too low on average and up to 0.7 (37 faces of 16 crystals), and five elements' mean surface energies within 21% of measurement; compounds' are untested."}, "notes": ["The surface stress is rough: in our test on one face of a metal, it went from 0.8 to 1.9 N/m with the mesh and the thickness.", "The cut breaks 28.9 Pd–Pd (2.81 to 3.08 Å), 28.9 Ti–Pd (2.61 to 2.82 Å) and 5.8 Ti–Ti (3.42 Å) bonds per nm², for the two new faces together.", "The slab is bare and stoichiometric. A learned potential (PET-OMat) chose its cut and starting positions, from which r²SCAN relaxed it, with its middle held. A reconstruction may have been missed, and no other thickness was tried."], "values": {"surface_energy_J_per_m2": 1.91, "work_function_eV": 4.13, "tensile_surface_stress_averaged_over_directions_N_per_m": 0.8, "outer_atoms_move_out_from_slab_middle_A": {"Pd": -0.28}}, "structure": {"cell": {"a": 14.292, "b": 4.689, "c": 4.599}, "sites": [["Ti", "8g", 0.108, 0.2304, 0.25], ["Pd", "4c", 0, 0.704, 0.25], ["Pd", "8g", 0.1946, 0.7192, 0.25]], "relaxed_in": "r²SCAN", "starting_structure": "a measured one from the Crystallography Open Database", "slab": {"atoms": 30, "thickness_A": 13.4, "surface_cell": {"a": 4.6, "b": 7.52, "gamma": 90.0}}}, "ground_state": {"method": "r²SCAN", "program": "dft", "energy_above_hull_meV_per_atom": 0, "magnetic_order": "none"}, "notes_on_the_results": {"notes": ["Another cut of this face gives 1.84 J/m²."]}, "run_times": {"this_property": ["The learned potential PET-OMat, screening and relaxations of candidate slabs, 3 runs (at most 112 atoms): from 29 s (1 face) to 2.4 min (14 faces) on 16 vCPUs (Intel Xeon), summing to 3.4 min.", "r²SCAN relaxation in a fixed cell, 4 runs (cell with vacuum): from 57 s (20 atoms, 64 k-points, 4 steps) to 2.9 min (30 atoms, 40 k-points, 5 steps) on 16 vCPUs, summing to 8.4 min.", "r²SCAN single point, 7 runs: from 18 s (10 atoms, 2,160 k-points) to 2.0 min (30 atoms, 96 k-points, cell with vacuum) on 16 vCPUs, summing to 6.4 min.", "Together these used 4.9 vCPU-hours.", "These runs were for 4 cuts of its faces together."]}}